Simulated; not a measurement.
{"step": "Mo((CH3)3CN)2* → Mo(CH3C(CH2)(CH3)N)((CH3)3CN)* + H*", "face": "Mo₃Si(110)", "about": "Part of a network of reactions for the thermal atomic layer deposition of Mo3Si on itself. The slab was cut from the crystal at rev-vdW-DF2's lattice (a = 4.891 Å), and is 6.7 Å thick, with its lowest 44% of atoms held and Si outermost. In rev-vdW-DF2 it had the lowest surface energy of 15 endings of 5 low-index faces that aren't polar, each in its smallest cell, at chemical potentials midway between those of the film's equilibria with its two neighbouring solids. In rev-vdW-DF2's tests of this slab with Cl, CO and an adatom, a finer k-mesh than the energies' moved an energy of adsorption by up to 0.008 eV (0.5%), a wider cell (where the site was the same) by 0.005 eV (0.3%), and more held layers by 0.05 eV (3.1%), where the percentages are of those energies' mean size.", "method": "Plane-wave PAW DFT in our DFT code. rev-vdW-DF2 made the structures and vibrations, from starts that learned potentials proposed, and r²SCAN+rVV10, optB88-vdW and RPBE are single points on those structures. optB88-vdW is close kin to rev-vdW-DF2, so their agreement shows little, and RPBE has no dispersion, so it binds large fragments too weakly. A star marks what is adsorbed. Each fragment is alone in its cell on a clean face, where a film that grows is crowded and rough. Energies are electronic, with no zero-point energy unless they say so. The slab is Mo72Si36, with its lowest 48 atoms held, in a cell of 2.03 nm² by 25 Å, with a dipole correction. Its k-mesh is 2×2 shifted for structures and 2×2 shifted for energies, which are extrapolated from a Gaussian smearing of 0.2 eV. Each energy had a search for lower electronic states. rev-vdW-DF2's also tested for a magnet, and the other methods have spin only where it found one. Wavenumbers are with the slab held still, so by the reduced mass the stretch of a bond to one of its atoms is too low, by up to about half where that atom is much the lighter. Reactants and products are each at their lowest found, and apart, from runs that aren't among those timed here. Atoms count as bonded within 1.22 times the sum of their covalent radii plus 0.1 Å, and hollows of different stacking aren't told apart.", "search": "The learned potential PET-MAD began 18 scans and 40 guesses with the bonds half made, and refined the lowest, which it also tried at 24 other places. Another learned potential climbed from 32 copies of the lowest tops. DFT tried 4 of the lowest paths, and a lower one may exist. Moves between sites and conformers are taken to be faster than the step. One calculator jumped between all these structures, which is the likely cause of any warning on its trajectory's energy.", "known_errors": ["Against 15 barriers of small molecules on Ru, Rh, Ir and NiAl, derived from measurements (three are those of functionals that match molecular beams, one of them RPBE), the mean absolute error was 0.41 eV (46% of the mean size) in rev-vdW-DF2, 0.50 (55%) in r²SCAN+rVV10, 0.35 (39%) in optB88-vdW and 0.16 (18%) in RPBE. On average rev-vdW-DF2 put the 7 from the gas 0.56 eV (77%) too low, the 5 splittings on the surface 0.29 eV (31%) too low and the 3 recombinations 0.28 eV (22%) too high. In rev-vdW-DF2, 29 differences between them of over 0.2 eV (0.87 on average) were 58% off, and 86% had the right sign. So rev-vdW-DF2 missed our pass mark (0.2 eV and 25%, with differences under 50% off and 85% right in sign). RPBE met it. Trends between faces are barely tested. No measured case had a halogen, a precursor or a large ligand, or was on Mo or a silicide.", "In all 26 whole reactions that were checked against tabulated enthalpies (of metal halides, carbonyls and RuO₄), all four methods put the way from the gaseous precursor to the film too far uphill, by a mean 1.6 to 1.9 eV a molecule (47% to 57% of the mean size). Their spread doesn't show this error, and how it's shared among the steps is unknown.", "A random 162 steps were searched again on PET-MAD alone, about three times as hard and from another seed. In rev-vdW-DF2 its top was over 0.1 eV lower (about 14% of a typical barrier) in 24, and that much higher in 11. Only 10 of the lower ones were converged saddles that lead to the products, and those were at most 0.5 eV lower.", "As a test of the program alone, VASP made r²SCAN+rVV10 single points on the same structures for 1099 steps of smaller fragments without spin. Its barriers differed from our DFT code's by a mean 0.004 eV (0.6% of their mean size), and by at most 0.03."], "outcome": "The top is a saddle that was converged on DFT's forces, with a negative curvature along its mode. DFT relaxations from its two sides gave the structures before and after it. Those could stop at 0.05 eV/Å, so either may be a shelf and no true minimum.", "top_above_the_reactants_eV": {"rev-vdW-DF2": 0.99, "r²SCAN+rVV10": 1.06, "optB88-vdW": 1.11, "RPBE": 1.13, "range": "0.14 eV, 13% of their mean size (0.12 eV without RPBE)"}, "reaction_energy_eV": {"rev-vdW-DF2": 0.49, "r²SCAN+rVV10": 0.48, "optB88-vdW": 0.67, "RPBE": 0.77, "range": "0.29 eV, 48% of their mean size (0.19 eV without RPBE)", "signs": "agree"}, "rates": {"about": "By transition-state theory, at kT/h over the highest in free energy of the top and the two sides, with no tunnelling, diffusion or count of equivalent paths. Where two fragments meet, a constant is per site, and is to be multiplied by both coverages. The adsorbate's atoms vibrate harmonically on a rigid slab, with imaginary modes and those under 50 cm⁻¹ raised to that, which understates the entropy of what is loosely bound.", "°C": [200, 300, 400], "forward": {"rev-vdW-DF2_zero_point_change_to_the_top_eV": -0.15, "rev-vdW-DF2_prefactor_over_the_top_at_300_°C_per_s": "1.6e+12", "log10_rate_constant_per_s": {"rev-vdW-DF2": [3.2, 4.8, 6.0], "r²SCAN+rVV10": [2.5, 4.2, 5.5], "optB88-vdW": [2.0, 3.8, 5.1], "RPBE": [1.8, 3.6, 5.0], "range": [1.4, 1.2, 1.0], "range_without_RPBE": [1.2, 1.0, 0.9]}}, "backward": {"rev-vdW-DF2_zero_point_change_to_the_top_eV": -0.02, "rev-vdW-DF2_prefactor_over_the_top_at_300_°C_per_s": "1.6e+13", "log10_rate_constant_per_s": {"rev-vdW-DF2": [7.9, 8.9, 9.6], "r²SCAN+rVV10": [7.2, 8.3, 9.1], "optB88-vdW": [8.6, 9.5, 10.1], "RPBE": [9.5, 10.2, 10.7], "range": [2.3, 1.9, 1.6], "range_without_RPBE": [1.4, 1.2, 1.0]}}}, "in_rev-vdW-DF2": {"apart": {"Mo((CH3)3CN)2*": "Mo to 3 Mo and 3 Si; N to 1 Si (×2)", "Mo(CH3C(CH2)(CH3)N)((CH3)3CN)*": "Mo to 3 Mo and 2 Si; C to 1 Mo and 1 Si; H to 1 Mo; N to 1 Mo and 1 Si", "H*": "H to 3 Mo"}, "along_the_path": {"before": {"eV_against_the_top_on_the_structures_mesh": -0.85, "parting_C21–H22_Å": 1.11, "bonded": "Mo to 3 Mo and 2 Si; N to 1 Mo and 1 Si"}, "top": {"eV_against_the_top_on_the_structures_mesh": 0.0, "parting_C21–H22_Å": 1.67, "bonded": "Mo to 3 Mo and 2 Si; C to 1 Mo; H to 1 Mo and 1 Si; N to 1 Mo and 1 Si"}, "after": {"eV_against_the_top_on_the_structures_mesh": -0.43, "parting_C21–H22_Å": 3.04, "bonded": "Mo to 3 Mo and 2 Si; C to 1 Mo; H to 3 Mo; N to 1 Mo and 1 Si"}}, "at_the_top": {"bonds_to_the_slab_Å": {"Mo1–Si(s)": [2.49, 2.58], "Mo1–Mo(s)": [2.76, 2.9, 3.21], "C21–Mo(s)": [2.4], "H22–Si(s)": [1.73], "H22–Mo(s)": [1.82], "N29–Si(s)": [1.81], "N29–Mo(s)": [2.25]}, "own_bonds_Å": {"C2–C6": 1.54, "C6–C7": 1.54, "C6–C11": 1.54, "Mo1–N15": 1.76, "C6–N15": 1.44, "C16–C20": 1.54, "C20–C21": 1.55, "C20–C25": 1.53, "Mo1–N29": 2.11, "C20–N29": 1.51}, "bader_charge_e": -1.19, "bader_charges_e": {"Mo1": 1.12, "C2": 0.02, "C6": 0.38, "C7": 0.03, "C11": 0.02, "N15": -1.01, "C16": 0.02, "C20": 0.32, "C21": -0.26, "C25": 0.01, "N29": -1.5}, "work_function_eV": {"clean": 4.7, "with_it": 4.23}, "d_band_centre_of_the_bonded_atoms_when_clean_eV": -0.34, "largest_move_of_a_slab_atom_Å": 0.21, "wavenumbers_cm-1": "478i 28 41 55 91 97 133 139 155 188 193 208 218 228 238 271 272 275 286 290 345 349 356 398 425 486 494 501 512 564 570 653 776 785 857 868 898 900 901 933 933 982 1003 1008 1048 1060 1108 1126 1166 1185 1187 1191 1215 1335 1337 1340 1360 1368 1399 1415 1420 1423 1428 1430 1437 1439 1441 1448 1458 1546 2924 2926 2935 2936 2941 2944 2991 2992 2997 3002 3005 3008 3012 3015 3017 3020 3021", "structure_Å": "Mo1 0.00 0.00 1.14; C2 0.99 -2.87 3.51; H3 0.96 -3.35 2.52; H4 1.95 -2.34 3.62; H5 0.94 -3.66 4.28; C6 -0.19 -1.90 3.68; C7 -0.15 -1.22 5.05; H8 -0.98 -0.50 5.15; H9 0.79 -0.67 5.18; H10 -0.23 -1.97 5.85; C11 -1.52 -2.65 3.49; H12 -2.37 -1.95 3.54; H13 -1.65 -3.41 4.28; H14 -1.54 -3.16 2.52; N15 -0.09 -0.88 2.66; C16 0.56 2.94 3.43; H17 -0.15 3.65 2.97; H18 1.03 3.44 4.29; H19 0.00 2.06 3.78; C20 1.63 2.52 2.40; C21 2.40 3.78 1.93; H22 3.49 2.96 0.97; H23 1.76 4.67 2.01; H24 3.27 3.97 2.59; C25 2.56 1.49 3.05; H26 1.99 0.61 3.37; H27 3.04 1.94 3.93; H28 3.35 1.15 2.36; N29 0.89 1.91 1.23; Mo(s) -0.16 -0.95 -1.60; Mo(s) -0.99 1.36 -1.59; Mo(s) 1.81 1.07 -0.64; Si(s) 1.87 -1.44 0.09; Si(s) -2.24 -0.36 0.10; Mo(s) 2.92 4.00 -0.40; Si(s) 4.36 1.88 -0.06; Si(s) 0.21 3.08 0.03"}}, "notes": ["Whatever has over nine atoms other than H is in a wider cell than the rest. Each energy is taken against its own cell's clean slab."], "run_times": ["a search for a fragment's poses with the learned potential PET-MAD (137 atoms): 1,584 s on 16 vCPUs (AMD EPYC).", "a search for a step's saddles with the learned potential PET-MAD (137 atoms): 1,212 s on 16 vCPUs (AMD EPYC).", "rev-vdW-DF2 search for a saddle and its ends in our DFT code, with the learned potential PET-MAD choosing the steps, 2 runs (137 atoms): 1,717 to 3,661 s each on 16 vCPUs (Intel Xeon).", "rev-vdW-DF2 relaxation of a slab in our DFT code (108 atoms): 55 s on 16 vCPUs (AMD EPYC).", "rev-vdW-DF2 single point on a slab in our DFT code, with a search for lower electronic states, 3 runs (108 to 137 atoms): 33 to 434 s each on 16 vCPUs (AMD EPYC).", "r²SCAN+rVV10 single point on a slab in our DFT code, with a search for lower electronic states, 2 runs (108 to 137 atoms): 122 to 218 s each on 16 vCPUs (AMD EPYC).", "optB88-vdW single point on a slab in our DFT code, with a search for lower electronic states, 2 runs (108 to 137 atoms): 48 to 63 s each on 16 vCPUs (AMD EPYC).", "RPBE single point on a slab in our DFT code, with a search for lower electronic states, 2 runs (108 to 137 atoms): 31 to 48 s each on 16 vCPUs (AMD EPYC).", "searches for saddles and their ends with a learned potential, and not DFT (137 atoms): 9 s on one shared H100.", "rev-vdW-DF2 force constants of an adsorbate by finite differences in our DFT code, 5 runs (137 atoms): 1,062 to 3,382 s each on 16 vCPUs (AMD EPYC, Intel Xeon)."]}